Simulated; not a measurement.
{"formula": "Ce2SbS5Br", "space_group": "P2_1/c", "property": "Bader charges", "method": {"name": "r²SCAN, with Bader's analysis of the density", "program": "our DFT code", "known_error": "In our tests on over 100 crystals, our DFT code's and VASP's mean charges of an element differed by 0.01 e in the median, and by about 0.3 e at most, in perchlorates, where our DFT code's match a calculation with all the electrons."}, "notes": ["Sites are numbered by element in the order of the structure's list, and are given only where an element's atoms differ by 0.05 e or more.", "A Bader charge is not an oxidation state: in a salt it's usually smaller, and in an alloy it also counts how the atoms share the space.", "Our own script averages the atoms' charges, and gives any maximum of the density on a bond between two like atoms of a non-metal or metalloid to those atoms.", "The values leave out spin–orbit coupling.", "The remaining notes are on the crystal's structure and ground state.", "r²SCAN leaves the 4f electron of trivalent Ce at the Fermi level, which can make an insulator a metal. A partly filled 4f shell has several states in r²SCAN, and a calculation can end in one that is up to 0.1 eV per atom above the lowest.", "Beside the open 4f shell of trivalent Ce, Eu or Yb, the gap in r²SCAN usually opens at the 4f levels, and was 4 to 8 times too narrow in our tests on five oxides.", "r²SCAN can choose the wrong magnetic order, or give one to a crystal that really has none."], "caution": "The crystal's structure or ground state is in some doubt; see the notes after the results.", "structure": {"cell": {"a": 5.542, "b": 17.829, "c": 8.906, "beta": 90.05}, "sites": [["Ce", "4e", 0.241, 0.1977, 0.3449], ["Ce", "4e", 0.2512, 0.0301, 0.7777], ["Sb", "4e", 0.2963, 0.6691, 0.4829], ["S", "4e", 0.0636, 0.1734, 0.6565], ["S", "4e", 0.2468, 0.5425, 0.5736], ["S", "4e", 0.2551, 0.6414, 0.2147], ["S", "4e", 0.259, 0.1547, 0.0203], ["S", "4e", 0.438, 0.1736, 0.6554], ["Br", "4e", 0.2481, 0.0279, 0.4038]], "relaxed_in": "r²SCAN", "starting_structure": "a calculated one from the Materials Project"}, "values": {"mean_charges_e": {"Ce": 1.93, "Sb": 1.21, "S": -0.88, "Br": -0.69}, "charges_of_unlike_sites_e": {"S1": -0.61, "S2": -1.02, "S3": -1.06, "S4": -1.07, "S5": -0.62}, "mean_basin_volumes_Å3": {"Ce": 20.2, "Sb": 22.1, "S": 25.3, "Br": 31.0}}, "ground_state": {"method": "r²SCAN", "program": "our DFT code", "energy_above_hull_meV_per_atom": 7, "magnetic_order": "ferromagnetic", "kind_of_order_is_decided_in_this_method": false}, "notes_on_the_results": {"notes": ["The remaining notes are on the crystal's structure and ground state.", "The crystal's relaxation began in space group Pnma with 36 atoms in the primitive cell, and didn't keep that symmetry.", "The magnetic order is undecided, since no other order was obtained on this structure."]}, "run_times": {"this_property": ["Our DFT code, r²SCAN single point with Bader charges, with its SCF unconverged (72 atoms, 32 k-points, spin-polarised): 44 min on 16 vCPUs (AMD EPYC).", "Our DFT code, r²SCAN single point with Bader charges (72 atoms, 32 k-points, spin-polarised): 3.3 h on 32 vCPUs (Intel Xeon).", "Together these used 117 vCPU-hours."]}}